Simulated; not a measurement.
{"formula": "Ag2MnS3", "space_group": "Cc", "property": "band gap", "method": {"name": "HSE06, without phonons or spin–orbit coupling", "program": "dft", "known_error": "In our tests HSE06 and r²SCAN disagreed on which magnets are half-metals, as on Co₂MnSi and Co₂FeSi, and we have no test of one spin's gap against measurement."}, "notes": ["HSE06 exaggerates a metal's splitting of the spins, and can make a half-metal of one that really has no such gap, or no moments.", "The calculation keeps the crystal's symmetry, so it could miss a gap that needs orbitals or charges to order, or atoms to pair.", "The remaining notes are on the crystal's structure and ground state.", "Without a U, r²SCAN can turn an insulating sulfide or selenide with moments into a metal, as r²SCAN did GaV₄S₈ in our tests, though most such metals had no gap in HSE06 either.", "r²SCAN can give a metal moments that are too large, or that the real one lacks, and can choose the wrong order."], "values": {"band_gap_eV": 0.0, "gap_of_one_spin_eV": 3.23}, "structure": {"cell": {"a": 6.693, "b": 11.978, "c": 6.797, "beta": 107.64}, "sites": [["Ag", "4a", 0, 0.0889, 0], ["Ag", "4a", 0.0183, 0.2523, 0.507], ["Mn", "4a", 0.4988, 0.0804, 0.4933], ["S", "4a", 0.1098, 0.4293, 0.3471], ["S", "4a", 0.1248, 0.2681, 0.8904], ["S", "4a", 0.153, 0.0816, 0.3835]], "relaxed_in": "r²SCAN", "starting_structure": "a calculated one from the Open Quantum Materials Database"}, "ground_state": {"method": "r²SCAN", "program": "dft", "energy_above_hull_meV_per_atom": 99, "band_gap_eV": 0.0, "magnetic_order": "ferromagnetic"}, "notes_on_the_results": {"notes": ["It is a half-metal in HSE06: the minority spin has a gap of 3.23 eV, with the Fermi level about 0.5 eV above the gap's lower edge.", "In r²SCAN it is a half-metal too."]}, "run_times": {"this_property": ["HSE06 single point with band energies, 2 runs (12 atoms, 4×4×4 k-mesh, bands at 12 k-points, spin-polarised): 1.7 to 1.9 min each on 16 vCPUs (AMD EPYC).", "PBEsol+U single point, 2 runs (12 atoms, 12 k-points, spin-polarised): 10 s each on 4 vCPUs (AMD EPYC).", "PBEsol+U search for the lowest filling of the orbitals (12 atoms, 12 k-points, spin-polarised, light settings): 10 s on 4 vCPUs (AMD EPYC).", "Together these used 59 vCPU-minutes."]}}